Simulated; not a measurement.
{"formula": "Tl2ThSnS4", "space_group": "P2/m", "property": "Bader charges", "method": {"name": "r²SCAN+rVV10, with Bader's analysis of the density", "program": "our DFT code", "known_error": "In our tests on over 100 crystals, our DFT code's and VASP's mean charges of an element differed by 0.01 e in the median, and by about 0.3 e at most, in perchlorates, where our DFT code's match a calculation with all the electrons."}, "notes": ["Sites are numbered by element in the order of the structure's list, and are given only where an element's atoms differ by 0.05 e or more.", "A Bader charge is not an oxidation state: in a salt it's usually smaller, and in an alloy it also counts how the atoms share the space.", "Our own script averages the atoms' charges, and gives any maximum of the density on a bond between two like atoms of a non-metal or metalloid to those atoms.", "The values leave out spin–orbit coupling.", "The remaining notes are on the crystal's structure and ground state.", "Without spin–orbit coupling, a narrow gap in r²SCAN+rVV10 of a compound of Sb, Te, Hg or Tl can be too wide as well as too narrow.", "With spin–orbit coupling a gap in r²SCAN+rVV10 is usually too narrow, so it needn't be nearer the real one than the gap without."], "structure": {"cell": {"a": 7.252, "b": 4.173, "c": 7.674, "beta": 107.82}, "sites": [["Tl", "1a", 0, 0, 0], ["Tl", "1e", 0.5, 0.5, 0], ["Th", "1f", 0, 0.5, 0.5], ["Sn", "1g", 0.5, 0, 0.5], ["S", "2m", 0.2261, 0, 0.7052], ["S", "2n", 0.2507, 0.5, 0.2934]], "relaxed_in": "r²SCAN+rVV10", "starting_structure": "a calculated one from the Alexandria database"}, "values": {"mean_charges_e": {"Tl": 0.6, "Th": 2.32, "Sn": 1.09, "S": -1.15}, "charges_of_unlike_sites_e": {"Tl1": 0.57, "Tl2": 0.62, "S1": -1.18, "S2": -1.12}, "mean_basin_volumes_Å3": {"Tl": 30.7, "Th": 21.2, "Sn": 22.4, "S": 29.0}}, "ground_state": {"method": "r²SCAN+rVV10", "program": "our DFT code", "energy_above_hull_meV_per_atom": 49, "magnetic_order": "none"}, "run_times": {"this_property": ["Our DFT code, r²SCAN+rVV10 single point with Bader charges (8 atoms, 168 k-points): 26 s on 4 vCPUs (Intel Xeon)."]}}